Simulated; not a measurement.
{"formula": "LiAc3Fe2O9", "space_group": "P-3m1", "property": "relaxed structure and formation energy", "method": {"name": "r²SCAN+U (U = 2.5 eV on Fe)", "program": "dft", "known_error": "On oxides and halides with a U in our tests, it missed measured formation enthalpies by 0.03 eV per atom and volumes by 1% on average."}, "notes": ["A learned potential took the relaxation's first steps, and DFT finished it. No distortion of lower symmetry was looked for, except any that an order of spins or orbitals brings, so the crystal may be unstable against one.", "The values with spin–orbit coupling rest on a further run, with no atom moved and the spins started along c. All the others leave it out.", "The hull is built from a list of measured and predicted phases of these elements, in the same method. Most of those were relaxed by a learned potential and then loosely by DFT, which in a few left the potential's cell as it was.", "The energies of the metals with a U, and of O₂, F₂ and Cl₂, each have a shift that is fitted to measured formation enthalpies.", "The states at the Fermi level are averaged over about 0.1 eV.", "A label such as Ac1 counts that element's sites, in the structure's order.", "The formation energy is relative to bcc Li, Fe's fitted energy, fcc Ac and O₂'s fitted energy.", "Our list of phases has no other structure of this formula, so none was compared.", "Actinium has no stable isotope, so this crystal is radioactive.", "r²SCAN+U can choose the wrong magnetic order, or give one to a crystal that really has none."], "caution": "Some of these results are doubtful; see the notes after them.", "values": {"formation_energy_eV_per_atom": -2.769, "energy_above_hull_meV_per_atom": 29, "band_gap_eV": 0.0, "states_at_fermi_level_per_eV_per_atom": 0.08, "unenhanced_sommerfeld_coefficient_mJ_per_K2_per_mol_of_atoms": 0.2, "density_g_per_cm3": 8.62, "volume_Å3_per_atom": 12.12, "magnetic_order": "ferromagnetic", "kind_of_order_is_decided_in_this_method": true, "net_moment_μB_per_formula_unit": 8.0, "formation_energy_with_spin_orbit_eV_per_atom": -2.764, "band_gap_with_spin_orbit_eV": 0.0, "states_at_fermi_level_with_spin_orbit_per_eV_per_atom": 0.08, "dimensions_of_bonding": 3, "is_polar": false, "nearest_neighbours_Å": {"Fe–O": 1.87, "Li–O": 2.04, "Ac–O": 2.74}, "neighbours": {"Li": "6 O at 2.04 Å [LiO₆ octahedron]", "Fe": "6 O (3 at 1.87 and 3 at 1.98 Å) [FeO₆ octahedron]", "Ac1": "12 O (6 at 2.76 and 6 at 2.78 Å) [AcO₁₂ cuboctahedron]", "Ac2": "12 O (3 at 2.74, 6 at 2.78 and 3 at 2.84 Å) [AcO₁₂ cuboctahedron]", "O1": "2 Fe at 1.98 Å (180° apart) and 4 Ac (2 at 2.78 and 2 at 2.84 Å)", "O2": "1 Fe at 1.87 Å, 1 Li at 2.04 Å and 4 Ac (1 at 2.74, 1 at 2.76 and 2 at 2.78 Å)"}, "shortest_distances_of_other_pairs_Å": {"Fe–Ac": 3.3, "Li–Ac": 3.38, "Ac–Ac": 3.85, "Li–Fe": 3.91, "Fe–Fe": 3.96}, "lowest_mixture_of_other_formulas": [{"formula": "LiAc2FeO6", "space_group": "Fm-3m", "share_of_atoms": 0.667, "formation_energy_eV_per_atom": -2.772, "structure_is_by_analogy": true}, {"formula": "AcFeO3", "space_group": "R-3c", "share_of_atoms": 0.333, "formation_energy_eV_per_atom": -2.849, "structure_is_by_analogy": true}], "energy_above_that_mixture_meV_per_atom": 29}, "structure": {"cell": {"a": 5.551, "c": 6.812}, "sites": [["Li", "1a", 0, 0, 0], ["Fe", "2d", "1/3", "2/3", 0.329], ["Ac", "1b", 0, 0, 0.5], ["Ac", "2d", "1/3", "2/3", 0.844], ["O", "3f", 0.5, 0, 0.5], ["O", "6i", 0.1718, 0.8282, 0.1754]], "relaxed_in": "r²SCAN+U (U = 2.5 eV on Fe)", "before_relaxation": {"source": "a calculated one from the Alexandria database", "space_group": "P-3m1", "cell": {"a": 5.595, "c": 6.872}, "sites": [["Li", "1a", 0, 0, 0], ["Fe", "2d", "1/3", "2/3", 0.33], ["Ac", "1b", 0, 0, 0.5], ["Ac", "2d", "1/3", "2/3", 0.8448], ["O", "3f", 0.5, 0, 0.5], ["O", "6i", 0.171, 0.829, 0.174]]}}, "notes_on_the_results": {"notes": ["Through its 6 O, Li shares faces with 8 Ac, and corners with 6 Fe. Through its 6 O, Fe shares faces with 8 Ac, and corners with 3 Li and 3 Fe (Fe–O–Fe 180°). Through its 12 O, Ac1 shares faces with 2 Li, 6 Fe and 6 Ac, and corners with 12 Ac. Through its 12 O, Ac2 shares faces with 3 Li, 5 Fe and 6 Ac, and corners with 12 Ac.", "The Fe ions lie on a symmetry axis and, by a rough count from the net moment, may have their d level partly filled, and no run started from a Jahn–Teller distortion that alternates from ion to ion. So r²SCAN+U could have missed a gap that needs such a distortion, or an order of the orbitals or charges.", "Occupations of the d shells' natural orbitals, out of 1 for each spin, with U = 2.5 eV on Fe: Fe, majority 1.00 × 3, 0.87 × 2 and minority 0.34 × 2, 0.15, 0.14 × 2.", "The electrons with a U may settle in several states, and this is the lowest that a search found in this cell.", "It has no gap, as the valence and conduction bands overlap, by at least 0.44 eV.", "With spin–orbit coupling it has no gap, as the valence and conduction bands, of both spins together, overlap by at least 0.43 eV. Without it there is none, as they overlap by at least 0.44 eV. The two overlaps come from different k-points, so a change in them needn't all be the coupling's.", "The crystal comes out as a metal with its U, which suits insulators: a U favours moments, and an order of charges or orbitals that would open a gap can be missed."]}, "run_times": {"relaxation_and_ground_state": ["The learned potential PET-OMat, first guess at the structure, which DFT may not use (15 atoms): 9 s on 4 vCPUs (Intel Xeon).", "r²SCAN+U single point, 16 runs (15 atoms): from 16 s (36 k-points, spin-polarised, light settings) to 3.5 min (72 k-points, spin-polarised) on 4 vCPUs (Intel Xeon), summing to 17 min.", "r²SCAN+U single point, 11 runs: from 23 s (30 atoms, 72 k-points, spin-polarised, light settings) to 8.1 min (60 atoms, 96 k-points, spin-polarised, light settings) on 16 vCPUs (Intel Xeon), summing to 15 min.", "r²SCAN+U search for the lowest filling of the orbitals, 2 runs (15 atoms, 18 k-points, spin-polarised, light settings): 13 s to 2.0 min each on 4 vCPUs (Intel Xeon).", "r²SCAN+U relaxation (15 atoms, 288 k-points, spin-polarised, 8 steps): 2.6 min on 16 vCPUs (Intel Xeon).", "r²SCAN+U single point with band energies, 5 runs (15 atoms, 486 k-points, spin-polarised): from 23 s (bands at 3 k-points) to 1.9 min (bands at 441 k-points) on 16 vCPUs (Intel Xeon), summing to 5.1 min.", "r²SCAN+U single point with density of states (15 atoms, 135 k-points, 1,080-point k-mesh for the density of states, spin-polarised): 29 s on 16 vCPUs (Intel Xeon).", "r²SCAN+U+SOC single point with density of states (15 atoms, 135 k-points, 1,080-point k-mesh for the density of states): 4.9 min on 16 vCPUs (Intel Xeon).", "r²SCAN+U+SOC single point with band energies (15 atoms, 135 k-points, bands at 16 k-points): 2.4 min on 16 vCPUs (Intel Xeon).", "Together these used 9.4 vCPU-hours."]}}